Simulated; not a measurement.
{"material": "amorphous Al₀.₉P₀.₁O₁.₆ on 4H-SiC", "family": "amorphous insulators on GaN and silicon carbide", "design": {"channel": "4H-SiC", "host": "Al", "guest": "P", "share": 0.1, "nitrogen": 0}, "what": "one periodic stack of amorphous Al₀.₉P₀.₁O₁.₆ and 4H-SiC(0001), with two interfaces", "formula": "Al40C120H24O82P4Si120", "method": "Quenched from the melt with the learned potential PET-MAD, and partly relaxed in r²SCAN with the channel's inner planes held. The barriers use this stack's line-up, HSE06 edges for the channel, and dielectric-dependent PBE0 edges for the vibrating glass. The channel is two mirrored halves, whose backs are capped with hydrogen and face each other across a gap.", "check_against_measurements": {"summary": "Barriers for holes were compared with 18 photoemission values from three groups, mostly of simple oxides on GaN. A change of insulator within one group's values was 0.63 eV off, against 1.03 eV for predicting no change, but among the metal oxides alone it was hardly better than predicting no change. Barriers for electrons failed the same check (1.6 eV off, no better than no change), and oxynitrides, the interface's own dipole and the other properties are unchecked.", "properties": {"barrier for holes": {"bar": "missed, with an error in a change of 0.63 eV, where 0.5 was allowed and predicting no change gives 1.03", "least_change_taken_as_resolved": "0.65 eV"}}, "failed": {"barrier for electrons": "an error in a change of 1.63 eV, against a bar of 0.50 and 1.60 for predicting no change"}}, "known_limit": "Against 12 measured cases on GaN and SiC, ten of this method's conduction edges were within about 0.8 eV, as often high as low. MgO's was about 3 eV too low, and that of an oxide of Al and Ti 1.5 eV too high. So a change in the barrier for electrons between insulators was no better than predicting none.", "caveats": ["By our own rule, a cell is partly crystallised if its cations' strongest Bragg peak is over half a perfect crystal's. Glassy ones have 0.15 to 0.4 of it, and some lie between.", "The hybrid's gaps of these glasses can miss those of real films by about 2 eV either way. Silica's is 9.9 eV against a measured 8.9 (Afanas'ev and Stesmans, 2000), and MgO's barriers on GaN are 2.3 eV for holes and 0.1 for electrons, against a measured 1.2 and 2.8 (Supardan and colleagues, 2019)."], "against_photoemission": "This very pair wasn't compared. In the check's Al₂O₃ on 4H-SiC, the insulator's conduction edge over the channel's valence edge is 0.82 eV below one group's measured value, and the barrier for holes is 0.71 eV above one group's measured value. This design may miss by another amount.", "quench_ps": 13.8, "partly_crystallised": false, "strongest_bragg_peak_of_the_cations": 0.21, "barriers_ev": {"electrons": 1.481, "holes": 2.963}, "r2scan_gap_at_one_k_point_ev": 2.617, "largest_force_left_ev_angstrom": 0.269, "structure_from_learned_potential": {"lattice_angstrom": [[9.228, 5.328, 0.0], [-9.228, 5.328, 0.0], [0.0, 0.0, 44.861]], "sites_fractional": [["Si", 0.0017, 0.5074, 0.6095], ["Si", 0.1704, 0.8397, 0.6121], ["Si", 0.9951, 0.9981, 0.6114], ["Si", 0.1673, 0.3407, 0.6087], ["Si", 0.3374, 0.6735, 0.6121], ["Si", 0.3309, 0.1703, 0.6119], ["Si", 0.4971, 0.4997, 0.6094], ["Si", 0.6592, 0.8361, 0.6106], ["Si", 0.497, 0.0083, 0.6125], ["Si", 0.6711, 0.3403, 0.6124], ["Si", 0.829, 0.668, 0.6092], ["Si", 0.8403, 0.1747, 0.6129], ["C", 0.1704, 0.6726, 0.5974], ["C", 0.3325, 0.0067, 0.5966], ["C", 0.1631, 0.1678, 0.5978], ["C", 0.3349, 0.505, 0.5961], ["C", 0.499, 0.8413, 0.597], ["C", 0.501, 0.3341, 0.5976], ["C", 0.6623, 0.6696, 0.5963], ["C", 0.831, 0.0023, 0.5981], ["C", 0.6707, 0.1726, 0.5992], ["C", 0.8324, 0.5037, 0.5962], ["C", 0.9992, 0.8346, 0.5974], ["C", 0.0006, 0.3386, 0.5961], ["Si", 0.1679, 0.6682, 0.5552], ["Si", 0.3332, 0.0012, 0.555], ["Si", 0.1658, 0.166, 0.555], ["Si", 0.3337, 0.5013, 0.5544], ["Si", 0.4996, 0.835, 0.555], ["Si", 0.5003, 0.3327, 0.555], ["Si", 0.6655, 0.6672, 0.5544], ["Si", 0.8327, 0.0005, 0.5552], ["Si", 0.6675, 0.1678, 0.5558], ["Si", 0.8328, 0.5002, 0.5544], ["Si", 0.0003, 0.8337, 0.555], ["Si", 0.9997, 0.3339, 0.5545], ["C", 0.1667, 0.5, 0.5408], ["C", 0.3333, 0.8333, 0.5408], ["C", 0.1667, 1.0, 0.5408], ["C", 0.3333, 0.3333, 0.5408], ["C", 0.5, 0.6667, 0.5408], ["C", 0.5, 0.1667, 0.5408], ["C", 0.6667, 0.5, 0.5408], ["C", 0.8333, 0.8333, 0.5408], ["C", 0.6667, 1.0, 0.5408], ["C", 0.8333, 0.3333, 0.5408], ["C", 0.0, 0.6667, 0.5408], ["C", 0.0, 0.1667, 0.5408], ["Si", 0.1667, 0.5, 0.4986], ["Si", 0.3333, 0.8333, 0.4986], ["Si", 0.1667, 1.0, 0.4986], ["Si", 0.3333, 0.3333, 0.4986], ["Si", 0.5, 0.6667, 0.4986], ["Si", 0.5, 0.1667, 0.4986], ["Si", 0.6667, 0.5, 0.4986], ["Si", 0.8333, 0.8333, 0.4986], ["Si", 0.6667, 1.0, 0.4986], ["Si", 0.8333, 0.3333, 0.4986], ["Si", 0.0, 0.6667, 0.4986], ["Si", 0.0, 0.1667, 0.4986], ["C", 0.1667, 0.6667, 0.4846], ["C", 0.3333, 0.0, 0.4846], ["C", 0.1667, 0.1667, 0.4846], ["C", 0.3333, 0.5, 0.4846], ["C", 0.5, 0.8333, 0.4846], ["C", 0.5, 0.3333, 0.4846], ["C", 0.6667, 0.6667, 0.4846], ["C", 0.8333, 0.0, 0.4846], ["C", 0.6667, 0.1667, 0.4846], ["C", 0.8333, 0.5, 0.4846], ["C", 0.0, 0.8333, 0.4846], ["C", 0.0, 0.3333, 0.4846], ["Si", 0.1667, 0.6667, 0.4425], ["Si", 0.3333, 0.0, 0.4425], ["Si", 0.1667, 0.1667, 0.4425], ["Si", 0.3333, 0.5, 0.4425], ["Si", 0.5, 0.8333, 0.4425], ["Si", 0.5, 0.3333, 0.4425], ["Si", 0.6667, 0.6667, 0.4425], ["Si", 0.8333, 0.0, 0.4425], ["Si", 0.6667, 0.1667, 0.4425], ["Si", 0.8333, 0.5, 0.4425], ["Si", 0.0, 0.8333, 0.4425], ["Si", 0.0, 0.3333, 0.4425], ["C", 1.0, 0.5, 0.4286], ["C", 0.1667, 0.8333, 0.4286], ["C", 0.0, 0.0, 0.4286], ["C", 0.1667, 0.3333, 0.4286], ["C", 0.3333, 0.6667, 0.4286], ["C", 0.3333, 0.1667, 0.4286], ["C", 0.5, 0.5, 0.4286], ["C", 0.6667, 0.8333, 0.4286], ["C", 0.5, 1.0, 0.4286], ["C", 0.6667, 0.3333, 0.4286], ["C", 0.8333, 0.6667, 0.4286], ["C", 0.8333, 0.1667, 0.4286], ["Si", 1.0, 0.5, 0.3864], ["Si", 0.1667, 0.8333, 0.3864], ["Si", 0.0, 0.0, 0.3864], ["Si", 0.1667, 0.3333, 0.3864], ["Si", 0.3333, 0.6667, 0.3864], ["Si", 0.3333, 0.1667, 0.3864], ["Si", 0.5, 0.5, 0.3864], ["Si", 0.6667, 0.8333, 0.3864], ["Si", 0.5, 1.0, 0.3864], ["Si", 0.6667, 0.3333, 0.3864], ["Si", 0.8333, 0.6667, 0.3864], ["Si", 0.8333, 0.1667, 0.3864], ["C", 0.1667, 0.6667, 0.3723], ["C", 0.3333, 0.0, 0.3723], ["C", 0.1667, 0.1667, 0.3723], ["C", 0.3333, 0.5, 0.3723], ["C", 0.5, 0.8333, 0.3723], ["C", 0.5, 0.3333, 0.3723], ["C", 0.6667, 0.6667, 0.3723], ["C", 0.8333, 0.0, 0.3723], ["C", 0.6667, 0.1667, 0.3723], ["C", 0.8333, 0.5, 0.3723], ["C", 0.0, 0.8333, 0.3723], ["C", 0.0, 0.3333, 0.3723], ["H", 0.1667, 0.6667, 0.3485], ["H", 0.3333, 0.0, 0.3485], ["H", 0.1667, 0.1667, 0.3485], ["H", 0.3333, 0.5, 0.3485], ["H", 0.5, 0.8333, 0.3485], ["H", 0.5, 0.3333, 0.3485], ["H", 0.6667, 0.6667, 0.3485], ["H", 0.8333, 0.0, 0.3485], ["H", 0.6667, 0.1667, 0.3485], ["H", 0.8333, 0.5, 0.3485], ["H", 0.0, 0.8333, 0.3485], ["H", 0.0, 0.3333, 0.3485], ["Si", 0.9959, 0.4961, 0.9974], ["Si", 0.1684, 0.8414, 0.9989], ["Si", 0.0007, 0.0039, 0.0011], ["Si", 0.1635, 0.3303, 0.9988], ["Si", 0.3271, 0.6655, 0.0003], ["Si", 0.3372, 0.1734, 0.001], ["Si", 0.4962, 0.5017, 0.9999], ["Si", 0.6659, 0.8359, 0.9999], ["Si", 0.5032, 0.0012, 0.0025], ["Si", 0.6644, 0.3361, 0.9997], ["Si", 0.8344, 0.6676, 0.0013], ["Si", 0.8316, 0.1717, 0.9984], ["C", 0.1605, 0.6689, 0.0124], ["C", 0.3348, 0.0024, 0.014], ["C", 0.1672, 0.1682, 0.0144], ["C", 0.3283, 0.499, 0.0136], ["C", 0.4977, 0.8314, 0.0144], ["C", 0.5015, 0.3385, 0.0147], ["C", 0.6664, 0.6689, 0.0136], ["C", 0.8331, 0.0046, 0.0131], ["C", 0.6673, 0.17, 0.0143], ["C", 0.833, 0.4997, 0.0135], ["C", 0.0017, 0.8374, 0.0138], ["C", 0.9991, 0.3337, 0.0131], ["Si", 0.1648, 0.6669, 0.0554], ["Si", 0.3332, 1.0, 0.0563], ["Si", 0.1667, 0.1674, 0.0563], ["Si", 0.332, 0.4994, 0.0558], ["Si", 0.4996, 0.8325, 0.0564], ["Si", 0.5006, 0.3345, 0.0563], ["Si", 0.6663, 0.6668, 0.0559], ["Si", 0.8334, 0.0014, 0.0558], ["Si", 0.6674, 0.1677, 0.0563], ["Si", 0.8334, 0.4995, 0.0558], ["Si", 0.0009, 0.8341, 0.0562], ["Si", 0.9998, 0.3334, 0.0555], ["C", 0.1667, 0.5, 0.07], ["C", 0.3333, 0.8333, 0.07], ["C", 0.1667, 1.0, 0.07], ["C", 0.3333, 0.3333, 0.07], ["C", 0.5, 0.6667, 0.07], ["C", 0.5, 0.1667, 0.07], ["C", 0.6667, 0.5, 0.07], ["C", 0.8333, 0.8333, 0.07], ["C", 0.6667, 1.0, 0.07], ["C", 0.8333, 0.3333, 0.07], ["C", 0.0, 0.6667, 0.07], ["C", 0.0, 0.1667, 0.07], ["Si", 0.1667, 0.5, 0.1123], ["Si", 0.3333, 0.8333, 0.1123], ["Si", 0.1667, 1.0, 0.1123], ["Si", 0.3333, 0.3333, 0.1123], ["Si", 0.5, 0.6667, 0.1123], ["Si", 0.5, 0.1667, 0.1123], ["Si", 0.6667, 0.5, 0.1123], ["Si", 0.8333, 0.8333, 0.1123], ["Si", 0.6667, 1.0, 0.1123], ["Si", 0.8333, 0.3333, 0.1123], ["Si", 0.0, 0.6667, 0.1123], ["Si", 0.0, 0.1667, 0.1123], ["C", 0.1667, 0.6667, 0.1263], ["C", 0.3333, 0.0, 0.1263], ["C", 0.1667, 0.1667, 0.1263], ["C", 0.3333, 0.5, 0.1263], ["C", 0.5, 0.8333, 0.1263], ["C", 0.5, 0.3333, 0.1263], ["C", 0.6667, 0.6667, 0.1263], ["C", 0.8333, 0.0, 0.1263], ["C", 0.6667, 0.1667, 0.1263], ["C", 0.8333, 0.5, 0.1263], ["C", 0.0, 0.8333, 0.1263], ["C", 0.0, 0.3333, 0.1263], ["Si", 0.1667, 0.6667, 0.1684], ["Si", 0.3333, 0.0, 0.1684], ["Si", 0.1667, 0.1667, 0.1684], ["Si", 0.3333, 0.5, 0.1684], ["Si", 0.5, 0.8333, 0.1684], ["Si", 0.5, 0.3333, 0.1684], ["Si", 0.6667, 0.6667, 0.1684], ["Si", 0.8333, 0.0, 0.1684], ["Si", 0.6667, 0.1667, 0.1684], ["Si", 0.8333, 0.5, 0.1684], ["Si", 0.0, 0.8333, 0.1684], ["Si", 0.0, 0.3333, 0.1684], ["C", 1.0, 0.5, 0.1823], ["C", 0.1667, 0.8333, 0.1823], ["C", 0.0, 0.0, 0.1823], ["C", 0.1667, 0.3333, 0.1823], ["C", 0.3333, 0.6667, 0.1823], ["C", 0.3333, 0.1667, 0.1823], ["C", 0.5, 0.5, 0.1823], ["C", 0.6667, 0.8333, 0.1823], ["C", 0.5, 1.0, 0.1823], ["C", 0.6667, 0.3333, 0.1823], ["C", 0.8333, 0.6667, 0.1823], ["C", 0.8333, 0.1667, 0.1823], ["Si", 1.0, 0.5, 0.2245], ["Si", 0.1667, 0.8333, 0.2245], ["Si", 0.0, 0.0, 0.2245], ["Si", 0.1667, 0.3333, 0.2245], ["Si", 0.3333, 0.6667, 0.2245], ["Si", 0.3333, 0.1667, 0.2245], ["Si", 0.5, 0.5, 0.2245], ["Si", 0.6667, 0.8333, 0.2245], ["Si", 0.5, 1.0, 0.2245], ["Si", 0.6667, 0.3333, 0.2245], ["Si", 0.8333, 0.6667, 0.2245], ["Si", 0.8333, 0.1667, 0.2245], ["C", 0.1667, 0.6667, 0.2386], ["C", 0.3333, 0.0, 0.2386], ["C", 0.1667, 0.1667, 0.2386], ["C", 0.3333, 0.5, 0.2386], ["C", 0.5, 0.8333, 0.2386], ["C", 0.5, 0.3333, 0.2386], ["C", 0.6667, 0.6667, 0.2386], ["C", 0.8333, 0.0, 0.2386], ["C", 0.6667, 0.1667, 0.2386], ["C", 0.8333, 0.5, 0.2386], ["C", 0.0, 0.8333, 0.2386], ["C", 0.0, 0.3333, 0.2386], ["H", 0.1667, 0.6667, 0.2624], ["H", 0.3333, 0.0, 0.2624], ["H", 0.1667, 0.1667, 0.2624], ["H", 0.3333, 0.5, 0.2624], ["H", 0.5, 0.8333, 0.2624], ["H", 0.5, 0.3333, 0.2624], ["H", 0.6667, 0.6667, 0.2624], ["H", 0.8333, 0.0, 0.2624], ["H", 0.6667, 0.1667, 0.2624], ["H", 0.8333, 0.5, 0.2624], ["H", 0.0, 0.8333, 0.2624], ["H", 0.0, 0.3333, 0.2624], ["Al", 0.7908, 0.0417, 0.8227], ["Al", 0.2198, 0.4929, 0.8208], ["O", 0.1607, 0.3228, 0.8049], ["O", 0.0127, 0.6167, 0.7435], ["O", 0.3874, 0.6034, 0.9117], ["O", 0.1766, 0.2013, 0.8512], ["O", 0.8637, 0.7935, 0.8575], ["O", 0.877, 0.2955, 0.7488], ["O", 0.4711, 0.3692, 0.9101], ["O", 0.4633, 0.1042, 0.9217], ["Al", 0.6008, 0.4247, 0.8797], ["Al", 0.3703, 0.1995, 0.9277], ["O", 0.6883, 0.1243, 0.8397], ["Al", 0.4878, 0.5303, 0.927], ["O", 0.9416, 0.0973, 0.7504], ["O", 0.4126, 0.0003, 0.7051], ["Al", 0.2422, 0.6198, 0.9293], ["O", 0.3117, 0.6661, 0.9647], ["O", 0.6899, 0.3709, 0.65], ["O", 0.7822, 0.5231, 0.8951], ["O", 0.0964, 0.9295, 0.7528], ["Al", 0.0196, 0.4621, 0.7347], ["O", 0.3925, 0.7783, 0.8574], ["O", 0.928, 0.3461, 0.8635], ["O", 0.461, 0.7519, 0.7131], ["O", 0.1902, 0.4498, 0.8597], ["O", 0.0494, 0.6754, 0.8591], ["Al", 0.6339, 0.4906, 0.6705], ["O", 0.7773, 0.1164, 0.7886], ["O", 0.6525, 0.8227, 0.6482], ["O", 0.1134, 0.207, 0.6895], ["Al", 0.3464, 0.5591, 0.726], ["O", 0.3624, 0.6823, 0.6475], ["O", 0.4751, 0.354, 0.6966], ["O", 0.6421, 0.8755, 0.8974], ["O", 0.8959, 0.9443, 0.9129], ["O", 0.818, 0.1813, 0.9611], ["Al", 0.8043, 0.9135, 0.8742], ["O", 0.8945, 0.8593, 0.6987], ["O", 0.1972, 0.0032, 0.6959], ["P", 0.3932, 0.9493, 0.7917], ["Al", 0.075, 0.5227, 0.8676], ["O", 0.9817, 0.7541, 0.9148], ["O", 0.323, 0.1779, 0.6493], ["O", 0.34, 0.4994, 0.6894], ["O", 0.9549, 0.7282, 0.8018], ["Al", 0.6447, 0.1762, 0.9436], ["O", 0.3317, 0.8049, 0.9155], ["O", 0.9701, 0.3946, 0.6956], ["Al", 0.0281, 0.0292, 0.7744], ["O", 0.4849, 0.878, 0.797], ["O", 0.6794, 0.8532, 0.8362], ["O", 0.4815, 0.0214, 0.6478], ["Al", 0.5099, 0.5154, 0.8248], ["O", 0.6428, 0.6563, 0.6892], ["O", 0.7187, 0.3909, 0.8008], ["P", 0.8211, 0.1373, 0.7558], ["O", 0.4829, 0.497, 0.9643], ["Al", 0.3291, 0.0009, 0.669], ["Al", 0.0505, 0.2594, 0.8687], ["Al", 0.2786, 0.0153, 0.731], ["O", 0.6654, 0.8477, 0.9641], ["O", 0.1094, 0.5626, 0.8169], ["Al", 0.7977, 0.8091, 0.6639], ["O", 0.6738, 0.6602, 0.9223], ["O", 0.1797, 0.1066, 0.7985], ["O", 0.1466, 0.3075, 0.9623], ["Al", 0.7457, 0.2404, 0.8721], ["O", 0.8544, 0.6762, 0.9655], ["O", 0.176, 0.3516, 0.6452], ["Al", 0.069, 0.1597, 0.9366], ["P", 0.4644, 0.3529, 0.7321], ["O", 0.6652, 0.6136, 0.8026], ["O", 0.7626, 0.2511, 0.9119], ["O", 0.9676, 0.9719, 0.6486], ["O", 0.4083, 0.5996, 0.8153], ["O", 0.8707, 0.1937, 0.649], ["Al", 0.3088, 0.3345, 0.6707], ["Al", 0.7067, 0.5088, 0.7766], ["O", 0.9891, 0.477, 0.9609], ["Al", 0.8664, 0.4494, 0.6729], ["Al", 0.9902, 0.7422, 0.7618], ["Al", 0.4515, 0.775, 0.8922], ["O", 0.0259, 0.2509, 0.9097], ["O", 0.3472, 0.2008, 0.7411], ["Al", 0.5, 0.9278, 0.7258], ["O", 0.1846, 0.8605, 0.6476], ["O", 0.8972, 0.0853, 0.8571], ["Al", 0.0527, 0.0208, 0.6856], ["O", 0.3754, 0.9424, 0.7567], ["O", 0.0062, 0.0059, 0.9637], ["Al", 0.7899, 0.6793, 0.7139], ["O", 0.0807, 0.5223, 0.9086], ["O", 0.6836, 0.0366, 0.7371], ["O", 0.8033, 0.6738, 0.7522], ["O", 0.1807, 0.0923, 0.9194], ["Al", 0.8094, 0.6138, 0.9301], ["O", 0.7909, 0.5325, 0.695], ["O", 0.3954, 0.3297, 0.8172], ["O", 0.2442, 0.8649, 0.8058], ["Al", 0.6258, 0.2349, 0.8207], ["Al", 0.9202, 0.6932, 0.8786], ["Al", 0.4927, 0.7811, 0.8278], ["Al", 0.478, 0.6756, 0.6747], ["Al", 0.7232, 0.8434, 0.9294], ["O", 0.6097, 0.3918, 0.7459], ["Al", 0.3605, 0.9364, 0.9413], ["O", 0.3447, 0.1816, 0.9656], ["O", 0.4673, 0.1053, 0.8019], ["O", 0.5142, 0.0067, 0.9654], ["Al", 0.0925, 0.7116, 0.8204], ["P", 0.2281, 0.2366, 0.8189], ["O", 0.5661, 0.5418, 0.8608], ["Al", 0.0559, 0.9146, 0.9353], ["O", 0.9955, 0.5084, 0.6453], ["O", 0.6168, 0.2924, 0.8597], ["O", 0.4325, 0.4704, 0.7431], ["O", 0.8036, 0.6631, 0.6456], ["Al", 0.0261, 0.2963, 0.6715], ["O", 0.6617, 0.3287, 0.9631], ["O", 0.1914, 0.5061, 0.7442], ["O", 0.4889, 0.4815, 0.6466], ["Al", 0.9486, 0.3513, 0.9295], ["O", 0.1856, 0.8757, 0.9602], ["O", 0.8878, 0.9486, 0.8013], ["Al", 0.8166, 0.7759, 0.8177]]}, "structure_after_r2scan": {"lattice_angstrom": [[9.228, 5.328, 0.0], [-9.228, 5.328, 0.0], [0.0, 0.0, 44.861]], "sites_fractional": [["Si", 0.0019, 0.5029, 0.6101], ["Si", 0.1701, 0.8342, 0.6119], ["Si", 0.9956, 0.9936, 0.6112], ["Si", 0.1663, 0.3355, 0.6089], ["Si", 0.3383, 0.668, 0.6128], ["Si", 0.3302, 0.1671, 0.6116], ["Si", 0.4992, 0.497, 0.6096], ["Si", 0.661, 0.8315, 0.6111], ["Si", 0.4974, 0.0037, 0.6125], ["Si", 0.6712, 0.3356, 0.6119], ["Si", 0.8298, 0.6633, 0.6091], ["Si", 0.8393, 0.1693, 0.6125], ["C", 0.1708, 0.6679, 0.5978], ["C", 0.3325, 0.0029, 0.5969], ["C", 0.1625, 0.1641, 0.5974], ["C", 0.3349, 0.5004, 0.5965], ["C", 0.4995, 0.8369, 0.5976], ["C", 0.5014, 0.3312, 0.5976], ["C", 0.6635, 0.6663, 0.5962], ["C", 0.8314, 0.9982, 0.5981], ["C", 0.6699, 0.168, 0.5991], ["C", 0.8333, 0.4998, 0.5962], ["C", 1.0, 0.8307, 0.5973], ["C", 0.0004, 0.335, 0.5962], ["Si", 0.1681, 0.6672, 0.5554], ["Si", 0.3332, 0.0006, 0.5551], ["Si", 0.1655, 0.1653, 0.5549], ["Si", 0.3337, 0.5007, 0.5547], ["Si", 0.4997, 0.8341, 0.5553], ["Si", 0.5005, 0.3324, 0.555], ["Si", 0.6656, 0.6666, 0.5544], ["Si", 0.8327, 0.9997, 0.5553], ["Si", 0.6674, 0.1669, 0.5558], ["Si", 0.8331, 0.4997, 0.5545], ["Si", 0.0005, 0.8329, 0.555], ["Si", 0.9998, 0.3335, 0.5546], ["C", 0.1667, 0.5, 0.5408], ["C", 0.3333, 0.8333, 0.5408], ["C", 0.1667, 1.0, 0.5408], ["C", 0.3333, 0.3333, 0.5408], ["C", 0.5, 0.6667, 0.5408], ["C", 0.5, 0.1667, 0.5408], ["C", 0.6667, 0.5, 0.5408], ["C", 0.8333, 0.8333, 0.5408], ["C", 0.6667, 1.0, 0.5408], ["C", 0.8333, 0.3333, 0.5408], ["C", 0.0, 0.6667, 0.5408], ["C", 0.0, 0.1667, 0.5408], ["Si", 0.1667, 0.5, 0.4986], ["Si", 0.3333, 0.8333, 0.4986], ["Si", 0.1667, 1.0, 0.4986], ["Si", 0.3333, 0.3333, 0.4986], ["Si", 0.5, 0.6667, 0.4986], ["Si", 0.5, 0.1667, 0.4986], ["Si", 0.6667, 0.5, 0.4986], ["Si", 0.8333, 0.8333, 0.4986], ["Si", 0.6667, 1.0, 0.4986], ["Si", 0.8333, 0.3333, 0.4986], ["Si", 0.0, 0.6667, 0.4986], ["Si", 0.0, 0.1667, 0.4986], ["C", 0.1667, 0.6667, 0.4846], ["C", 0.3333, 0.0, 0.4846], ["C", 0.1667, 0.1667, 0.4846], ["C", 0.3333, 0.5, 0.4846], ["C", 0.5, 0.8333, 0.4846], ["C", 0.5, 0.3333, 0.4846], ["C", 0.6667, 0.6667, 0.4846], ["C", 0.8333, 0.0, 0.4846], ["C", 0.6667, 0.1667, 0.4846], ["C", 0.8333, 0.5, 0.4846], ["C", 0.0, 0.8333, 0.4846], ["C", 0.0, 0.3333, 0.4846], ["Si", 0.1667, 0.6667, 0.4425], ["Si", 0.3333, 0.0, 0.4425], ["Si", 0.1667, 0.1667, 0.4425], ["Si", 0.3333, 0.5, 0.4425], ["Si", 0.5, 0.8333, 0.4425], ["Si", 0.5, 0.3333, 0.4425], ["Si", 0.6667, 0.6667, 0.4425], ["Si", 0.8333, 0.0, 0.4425], ["Si", 0.6667, 0.1667, 0.4425], ["Si", 0.8333, 0.5, 0.4425], ["Si", 0.0, 0.8333, 0.4425], ["Si", 0.0, 0.3333, 0.4425], ["C", 1.0, 0.5, 0.4286], ["C", 0.1667, 0.8333, 0.4286], ["C", 0.0, 0.0, 0.4286], ["C", 0.1667, 0.3333, 0.4286], ["C", 0.3333, 0.6667, 0.4286], ["C", 0.3333, 0.1667, 0.4286], ["C", 0.5, 0.5, 0.4286], ["C", 0.6667, 0.8333, 0.4286], ["C", 0.5, 1.0, 0.4286], ["C", 0.6667, 0.3333, 0.4286], ["C", 0.8333, 0.6667, 0.4286], ["C", 0.8333, 0.1667, 0.4286], ["Si", 1.0, 0.5, 0.3864], ["Si", 0.1667, 0.8333, 0.3864], ["Si", 0.0, 0.0, 0.3864], ["Si", 0.1667, 0.3333, 0.3864], ["Si", 0.3333, 0.6667, 0.3864], ["Si", 0.3333, 0.1667, 0.3864], ["Si", 0.5, 0.5, 0.3864], ["Si", 0.6667, 0.8333, 0.3864], ["Si", 0.5, 1.0, 0.3864], ["Si", 0.6667, 0.3333, 0.3864], ["Si", 0.8333, 0.6667, 0.3864], ["Si", 0.8333, 0.1667, 0.3864], ["C", 0.1667, 0.6667, 0.3723], ["C", 0.3333, 0.0, 0.3723], ["C", 0.1667, 0.1667, 0.3723], ["C", 0.3333, 0.5, 0.3723], ["C", 0.5, 0.8333, 0.3723], ["C", 0.5, 0.3333, 0.3723], ["C", 0.6667, 0.6667, 0.3723], ["C", 0.8333, 0.0, 0.3723], ["C", 0.6667, 0.1667, 0.3723], ["C", 0.8333, 0.5, 0.3723], ["C", 0.0, 0.8333, 0.3723], ["C", 0.0, 0.3333, 0.3723], ["H", 0.1667, 0.6667, 0.3485], ["H", 0.3333, 0.0, 0.3485], ["H", 0.1667, 0.1667, 0.3485], ["H", 0.3333, 0.5, 0.3485], ["H", 0.5, 0.8333, 0.3485], ["H", 0.5, 0.3333, 0.3485], ["H", 0.6667, 0.6667, 0.3485], ["H", 0.8333, 0.0, 0.3485], ["H", 0.6667, 0.1667, 0.3485], ["H", 0.8333, 0.5, 0.3485], ["H", 0.0, 0.8333, 0.3485], ["H", 0.0, 0.3333, 0.3485], ["Si", 0.9887, 0.4976, 0.9969], ["Si", 0.1718, 0.838, 0.9989], ["Si", 0.0022, 0.9993, 0.0006], ["Si", 0.1625, 0.3324, 0.9995], ["Si", 0.3284, 0.6643, 0.001], ["Si", 0.3333, 0.1719, 0.9994], ["Si", 0.497, 0.4982, 0.9998], ["Si", 0.6669, 0.8302, 0.9988], ["Si", 0.5049, 0.9969, 0.0031], ["Si", 0.6615, 0.3278, 0.9991], ["Si", 0.8391, 0.6706, 0.0005], ["Si", 0.8344, 0.168, 0.9997], ["C", 0.1605, 0.6656, 0.0126], ["C", 0.3371, 0.0037, 0.0132], ["C", 0.1659, 0.1679, 0.0141], ["C", 0.3298, 0.4984, 0.0138], ["C", 0.499, 0.8276, 0.0147], ["C", 0.4995, 0.333, 0.0139], ["C", 0.6675, 0.6655, 0.0132], ["C", 0.8338, 0.0001, 0.0128], ["C", 0.6686, 0.1661, 0.0147], ["C", 0.8277, 0.4977, 0.0132], ["C", 0.0052, 0.8364, 0.0143], ["C", 0.9985, 0.3364, 0.0129], ["Si", 0.1644, 0.666, 0.0555], ["Si", 0.3336, 0.0009, 0.0559], ["Si", 0.1667, 0.1672, 0.0561], ["Si", 0.3324, 0.4994, 0.0559], ["Si", 0.5002, 0.8317, 0.0565], ["Si", 0.5001, 0.3332, 0.0559], ["Si", 0.6667, 0.6661, 0.0557], ["Si", 0.8333, 1.0, 0.0557], ["Si", 0.6675, 0.1672, 0.0564], ["Si", 0.8321, 0.4992, 0.0556], ["Si", 0.0015, 0.8339, 0.0563], ["Si", 0.9999, 0.3344, 0.0556], ["C", 0.1667, 0.5, 0.07], ["C", 0.3333, 0.8333, 0.07], ["C", 0.1667, 1.0, 0.07], ["C", 0.3333, 0.3333, 0.07], ["C", 0.5, 0.6667, 0.07], ["C", 0.5, 0.1667, 0.07], ["C", 0.6667, 0.5, 0.07], ["C", 0.8333, 0.8333, 0.07], ["C", 0.6667, 1.0, 0.07], ["C", 0.8333, 0.3333, 0.07], ["C", 0.0, 0.6667, 0.07], ["C", 0.0, 0.1667, 0.07], ["Si", 0.1667, 0.5, 0.1123], ["Si", 0.3333, 0.8333, 0.1123], ["Si", 0.1667, 1.0, 0.1123], ["Si", 0.3333, 0.3333, 0.1123], ["Si", 0.5, 0.6667, 0.1123], ["Si", 0.5, 0.1667, 0.1123], ["Si", 0.6667, 0.5, 0.1123], ["Si", 0.8333, 0.8333, 0.1123], ["Si", 0.6667, 1.0, 0.1123], ["Si", 0.8333, 0.3333, 0.1123], ["Si", 0.0, 0.6667, 0.1123], ["Si", 0.0, 0.1667, 0.1123], ["C", 0.1667, 0.6667, 0.1263], ["C", 0.3333, 0.0, 0.1263], ["C", 0.1667, 0.1667, 0.1263], ["C", 0.3333, 0.5, 0.1263], ["C", 0.5, 0.8333, 0.1263], ["C", 0.5, 0.3333, 0.1263], ["C", 0.6667, 0.6667, 0.1263], ["C", 0.8333, 0.0, 0.1263], ["C", 0.6667, 0.1667, 0.1263], ["C", 0.8333, 0.5, 0.1263], ["C", 0.0, 0.8333, 0.1263], ["C", 0.0, 0.3333, 0.1263], ["Si", 0.1667, 0.6667, 0.1684], ["Si", 0.3333, 0.0, 0.1684], ["Si", 0.1667, 0.1667, 0.1684], ["Si", 0.3333, 0.5, 0.1684], ["Si", 0.5, 0.8333, 0.1684], ["Si", 0.5, 0.3333, 0.1684], ["Si", 0.6667, 0.6667, 0.1684], ["Si", 0.8333, 0.0, 0.1684], ["Si", 0.6667, 0.1667, 0.1684], ["Si", 0.8333, 0.5, 0.1684], ["Si", 0.0, 0.8333, 0.1684], ["Si", 0.0, 0.3333, 0.1684], ["C", 1.0, 0.5, 0.1823], ["C", 0.1667, 0.8333, 0.1823], ["C", 0.0, 0.0, 0.1823], ["C", 0.1667, 0.3333, 0.1823], ["C", 0.3333, 0.6667, 0.1823], ["C", 0.3333, 0.1667, 0.1823], ["C", 0.5, 0.5, 0.1823], ["C", 0.6667, 0.8333, 0.1823], ["C", 0.5, 1.0, 0.1823], ["C", 0.6667, 0.3333, 0.1823], ["C", 0.8333, 0.6667, 0.1823], ["C", 0.8333, 0.1667, 0.1823], ["Si", 1.0, 0.5, 0.2245], ["Si", 0.1667, 0.8333, 0.2245], ["Si", 0.0, 0.0, 0.2245], ["Si", 0.1667, 0.3333, 0.2245], ["Si", 0.3333, 0.6667, 0.2245], ["Si", 0.3333, 0.1667, 0.2245], ["Si", 0.5, 0.5, 0.2245], ["Si", 0.6667, 0.8333, 0.2245], ["Si", 0.5, 1.0, 0.2245], ["Si", 0.6667, 0.3333, 0.2245], ["Si", 0.8333, 0.6667, 0.2245], ["Si", 0.8333, 0.1667, 0.2245], ["C", 0.1667, 0.6667, 0.2386], ["C", 0.3333, 0.0, 0.2386], ["C", 0.1667, 0.1667, 0.2386], ["C", 0.3333, 0.5, 0.2386], ["C", 0.5, 0.8333, 0.2386], ["C", 0.5, 0.3333, 0.2386], ["C", 0.6667, 0.6667, 0.2386], ["C", 0.8333, 0.0, 0.2386], ["C", 0.6667, 0.1667, 0.2386], ["C", 0.8333, 0.5, 0.2386], ["C", 0.0, 0.8333, 0.2386], ["C", 0.0, 0.3333, 0.2386], ["H", 0.1667, 0.6667, 0.2624], ["H", 0.3333, 0.0, 0.2624], ["H", 0.1667, 0.1667, 0.2624], ["H", 0.3333, 0.5, 0.2624], ["H", 0.5, 0.8333, 0.2624], ["H", 0.5, 0.3333, 0.2624], ["H", 0.6667, 0.6667, 0.2624], ["H", 0.8333, 0.0, 0.2624], ["H", 0.6667, 0.1667, 0.2624], ["H", 0.8333, 0.5, 0.2624], ["H", 0.0, 0.8333, 0.2624], ["H", 0.0, 0.3333, 0.2624], ["Al", 0.8078, 0.9942, 0.8237], ["Al", 0.236, 0.4507, 0.822], ["O", 0.1759, 0.2784, 0.8066], ["O", 0.9682, 0.5383, 0.7511], ["O", 0.4013, 0.5595, 0.9128], ["O", 0.1938, 0.1575, 0.8529], ["O", 0.8817, 0.745, 0.8587], ["O", 0.8802, 0.2351, 0.7476], ["O", 0.4866, 0.3259, 0.9105], ["O", 0.464, 0.0591, 0.9231], ["Al", 0.631, 0.3885, 0.8821], ["Al", 0.3746, 0.155, 0.9264], ["O", 0.7084, 0.0823, 0.8403], ["Al", 0.5072, 0.4874, 0.9273], ["O", 0.9473, 0.0413, 0.751], ["O", 0.4077, 0.9524, 0.7063], ["Al", 0.2636, 0.5828, 0.9305], ["O", 0.3175, 0.6724, 0.9647], ["O", 0.6895, 0.3605, 0.6497], ["O", 0.8108, 0.481, 0.8985], ["O", 0.1125, 0.8884, 0.7533], ["Al", 0.0077, 0.4116, 0.7361], ["O", 0.4087, 0.7294, 0.8568], ["O", 0.9437, 0.2961, 0.8673], ["O", 0.4566, 0.7141, 0.7143], ["O", 0.2014, 0.4065, 0.861], ["O", 0.0615, 0.6175, 0.8601], ["Al", 0.6364, 0.4781, 0.6707], ["O", 0.787, 0.063, 0.7893], ["O", 0.6566, 0.8136, 0.6486], ["O", 0.1116, 0.1864, 0.6891], ["Al", 0.3447, 0.5244, 0.7265], ["O", 0.3642, 0.67, 0.6483], ["O", 0.4842, 0.3341, 0.6967], ["O", 0.6538, 0.8163, 0.8979], ["O", 0.9004, 0.8804, 0.913], ["O", 0.8292, 0.1782, 0.9626], ["Al", 0.8181, 0.8611, 0.8755], ["O", 0.905, 0.8428, 0.6982], ["O", 0.211, 0.9918, 0.6964], ["P", 0.4063, 0.9063, 0.7935], ["Al", 0.0864, 0.4715, 0.873], ["O", 0.0156, 0.7174, 0.9164], ["O", 0.3193, 0.1763, 0.6485], ["O", 0.34, 0.4721, 0.6897], ["O", 0.9736, 0.6886, 0.8032], ["Al", 0.6475, 0.1489, 0.944], ["O", 0.346, 0.7634, 0.9137], ["O", 0.9622, 0.3695, 0.6961], ["Al", 0.0423, 0.9858, 0.7758], ["O", 0.4931, 0.828, 0.7968], ["O", 0.6949, 0.805, 0.8364], ["O", 0.4833, 0.0135, 0.6482], ["Al", 0.5325, 0.4679, 0.8257], ["O", 0.6478, 0.6437, 0.6901], ["O", 0.7346, 0.3429, 0.7992], ["P", 0.8261, 0.0802, 0.7562], ["O", 0.4746, 0.4828, 0.9646], ["Al", 0.3308, 0.9658, 0.6706], ["Al", 0.0658, 0.2083, 0.8708], ["Al", 0.2891, 0.9863, 0.7317], ["O", 0.6728, 0.8259, 0.9628], ["O", 0.1359, 0.525, 0.8122], ["Al", 0.8, 0.7977, 0.6643], ["O", 0.6929, 0.6027, 0.9256], ["O", 0.1949, 0.063, 0.7998], ["O", 0.142, 0.3146, 0.9624], ["Al", 0.7592, 0.1924, 0.8729], ["O", 0.8791, 0.6949, 0.9648], ["O", 0.171, 0.3397, 0.6456], ["Al", 0.1334, 0.1615, 0.9418], ["P", 0.4755, 0.3279, 0.732], ["O", 0.6879, 0.5656, 0.8033], ["O", 0.7682, 0.2005, 0.9127], ["O", 0.9701, 0.9626, 0.6485], ["O", 0.4268, 0.5489, 0.8165], ["O", 0.8662, 0.1835, 0.6487], ["Al", 0.3001, 0.3115, 0.6702], ["Al", 0.7389, 0.472, 0.7752], ["O", 0.9543, 0.4843, 0.9603], ["Al", 0.8649, 0.431, 0.673], ["Al", 0.9983, 0.7029, 0.7631], ["Al", 0.4663, 0.7285, 0.8917], ["O", 0.0453, 0.2015, 0.9123], ["O", 0.3655, 0.1728, 0.7415], ["Al", 0.5004, 0.8863, 0.7277], ["O", 0.1836, 0.847, 0.6478], ["O", 0.912, 0.0356, 0.8587], ["Al", 0.0627, 0.0029, 0.6847], ["O", 0.3867, 0.9075, 0.7585], ["O", 0.0216, 0.0001, 0.9637], ["Al", 0.7958, 0.6661, 0.7145], ["O", 0.0938, 0.4704, 0.9137], ["O", 0.6868, 0.9806, 0.7379], ["O", 0.8184, 0.6579, 0.7527], ["O", 0.1887, 0.0537, 0.9183], ["Al", 0.862, 0.5666, 0.9366], ["O", 0.7958, 0.5203, 0.6949], ["O", 0.4115, 0.2828, 0.8191], ["O", 0.2597, 0.8251, 0.8084], ["Al", 0.6468, 0.1941, 0.8213], ["Al", 0.942, 0.6503, 0.8811], ["Al", 0.5089, 0.7322, 0.8272], ["Al", 0.4754, 0.6462, 0.6743], ["Al", 0.7323, 0.7831, 0.9309], ["O", 0.6235, 0.3705, 0.7449], ["Al", 0.3647, 0.8824, 0.9425], ["O", 0.3197, 0.185, 0.9627], ["O", 0.4863, 0.0607, 0.8043], ["O", 0.5229, 0.9859, 0.9667], ["Al", 0.1087, 0.6623, 0.821], ["P", 0.2446, 0.193, 0.8205], ["O", 0.5925, 0.4992, 0.8616], ["Al", 0.0477, 0.8807, 0.9342], ["O", 0.9948, 0.5, 0.6459], ["O", 0.6414, 0.2561, 0.8603], ["O", 0.4323, 0.4363, 0.7435], ["O", 0.8052, 0.6545, 0.6455], ["Al", 0.0208, 0.2744, 0.6715], ["O", 0.6509, 0.3013, 0.9626], ["O", 0.1849, 0.4695, 0.7428], ["O", 0.4959, 0.4834, 0.6471], ["Al", 0.9565, 0.2909, 0.9309], ["O", 0.1985, 0.8618, 0.9611], ["O", 0.9063, 0.9052, 0.8032], ["Al", 0.834, 0.73, 0.819]]}, "definitions": "The barrier for holes is the channel's valence edge less the insulator's, and that for electrons is the insulator's conduction edge less the channel's. By our own rule, the glass's valence edge passes over one filled level for every 20 anions, which in oxides usually puts it 0.2 to 0.7 eV under the highest, and with nitrogen can put it further. Its conduction edge passes over up to as many empty levels that are spread over fewer than ten atoms.", "run_times": ["r²SCAN and HSE06 on the channel's crystal (8 atoms): 8 s on 16 vCPUs (Intel Xeon).", "melt, quench and vibrations of the glass with PET-MAD, 6 runs (125 atoms): 2,635 to 2,903 s each on 4 vCPUs (AMD EPYC).", "r²SCAN relaxation of the glass in the DFT code, 6 runs (125 atoms): 137 to 441 s each on 16 vCPUs (AMD EPYC, Intel Xeon).", "levels of the glass in the DFT code, once with HSE06 and twice with dielectric-dependent PBE0, 6 runs (125 atoms): 183 to 365 s each on 16 vCPUs (AMD EPYC, Intel Xeon).", "melt and quench of the insulator on the channel with PET-MAD, 10 runs (294 atoms): 585 to 1,849 s each on 16 vCPUs (AMD EPYC, Intel Xeon).", "r²SCAN relaxation of the stack in the DFT code, 10 runs (390 atoms): 152 to 648 s each on 16 vCPUs (Intel Xeon)."]}